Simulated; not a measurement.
{"formula": "RbLaSiS4", "space_group": "Pnma", "property": "refractive index and optical absorption", "method": {"name": "r²SCAN+rVV10 by independent particles, moved to HSE06's gap, without excitons, local fields, phonons or spin–orbit coupling", "program": "dft", "known_error": "In our tests on 54 crystals with direct gaps over 1.2 eV, it missed the refractive index measured below the gap by 3% on average, while Abbe numbers were about a quarter too high, and absorption near the edge was often only half the measured."}, "notes": ["r²SCAN+rVV10 misplaces the f levels of La, so the transitions from or to them are unreliable.", "The onsets share the error of HSE06's gap. In our tests on 150 semiconductors to which it gave 1 to 4 eV, HSE06 missed the measured gap by 0.3 eV on average, and was up to about 1 eV too narrow in ionic ones.", "Coordinates of k are in the reciprocal axes of the conventional cell.", "The remaining notes are on the crystal's structure and ground state.", "The gap in r²SCAN+rVV10 is typically 20 to 30% too narrow, by our tests."], "structure": {"cell": {"a": 17.106, "b": 6.624, "c": 6.523}, "sites": [["Rb", "4c", 0.216, 0.25, 0.0245], ["La", "4c", 0.4753, 0.25, 0.2117], ["Si", "4c", 0.4081, 0.25, 0.7154], ["S", "4c", 0.0292, 0.25, 0.8644], ["S", "4c", 0.3345, 0.25, 0.4583], ["S", "8d", 0.1112, 0.0021, 0.4097]], "relaxed_in": "r²SCAN+rVV10", "starting_structure": "a calculated one from the Materials Project"}, "values": {"refractive_index_at_long_wavelengths": 2.16, "electronic_permittivity": 4.66, "refractive_index_at_589_nm": 2.24, "refractive_index_at_589_nm_by_polarisation": {"along a": 2.2, "along b": 2.24, "along c": 2.28}, "birefringence_at_long_wavelengths": 0.061, "birefringence_at_589_nm": 0.076, "abbe_number": 19, "onset_of_direct_absorption_at_1_per_μm_eV": 3.78, "onset_above_band_gap_eV": 0.1, "onset_of_direct_absorption_at_10_per_μm_eV": 4.41, "direct_absorption_at_589_nm_per_μm": 0, "efficiency_of_an_ideal_solar_cell_0.5_μm_thick_by_direct_absorption_percent": 0.3}, "ground_state": {"method": "r²SCAN+rVV10", "program": "dft", "energy_above_hull_meV_per_atom": 0, "magnetic_order": "none"}, "notes_on_the_results": {"notes": ["Every transition is moved up by 0.57 eV, which makes the least direct gap 3.74 eV, as in HSE06. The band gap in HSE06 is 3.68 eV, and without phonons nothing is absorbed between the two.", "The transition across r²SCAN+rVV10's least direct gap, at the zone-boundary point k = (0, 0, 0.5), is weak: its Kane energy 2|p|²/m is 0.17 eV, as a mean over polarisations (0.00 along a, 0.52 along b and 0.00 along c). Several states lie at each end, and the Kane energy is summed over those at one end. The first transition at that point whose mean Kane energy is 1 eV or more lies 0.44 eV higher.", "Some polarisation reaches 1 per μm at 3.74 eV, and at 4.14 eV all of them do, a spread of 0.41 eV. By axis, it is first reached at 4.10 eV along a, 3.74 eV along b and 4.14 eV along c.", "Up to 11 eV, the mean ε₂, smoothed, has peaks of 6.9 at 6.5 eV and 7.7 at 7.7 eV."]}, "run_times": {"this_property": ["HSE06 single point with band energies (28 atoms, 8 k-points, bands at 4 k-points): 26 s on 32 vCPUs (AMD EPYC).", "r²SCAN+rVV10 single point with independent-particle optics, 2 runs (28 atoms, 36 k-points): 32 s (1 k-point for the optics, 106 empty bands) and 10 min (181 empty bands) on 16 vCPUs (AMD EPYC).", "Together these used 3.1 vCPU-hours."]}}